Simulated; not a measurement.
{"step": "HCOOH* → COOH* + H*", "covered_by": "N(CH3)2*, 3 in the cell, or 2.7 a nm²", "face": "Mo(110)", "about": "Part of a network of reactions for the thermal atomic layer deposition of Mo on itself. The slab was cut from the crystal at rev-vdW-DF2's lattice (a = 3.149 Å), and is 6.7 Å thick, with its lowest 50% of atoms held. In rev-vdW-DF2's tests of this slab with Cl, CO and an adatom, a finer k-mesh than the energies' moved an energy of adsorption by up to 0.03 eV (1.5%), a wider cell (where the site was the same) by 0.02 eV (0.8%), and more held layers by 0.02 eV (0.9%), where the percentages are of those energies' mean size. ", "method": "Plane-wave PAW DFT in our DFT code. rev-vdW-DF2 made the structures and vibrations, from starts that learned potentials proposed, and r²SCAN+rVV10, optB88-vdW and RPBE are single points on those structures. optB88-vdW is close kin to rev-vdW-DF2, so their agreement shows little. RPBE has no dispersion, so it binds large fragments too weakly, to the slab and to each other. A star marks what is adsorbed. Energies are electronic, with no zero-point energy unless they say so. PET-MAD ran with D3 dispersion. The slab is Mo64, with its lowest 32 atoms held, in a cell of 1.12 nm² by 22.5 Å, with a dipole correction. Its k-mesh is 2×2 shifted for structures and 3×3 for energies, which are extrapolated from a Gaussian smearing of 0.2 eV. Each energy had a search for lower electronic states. rev-vdW-DF2's also tested for a magnet, and the other methods have spin only where it found one. In a bond or a structure the slab's atoms are marked (s) and the layer's (l), and z is from the slab's highest atom under the layer alone. Atoms count as bonded within 1.22 times the sum of their covalent radii plus 0.1 Å, and hollows of different stacking aren't told apart. Wavenumbers are with the slab held still, so by the reduced mass the stretch of a bond to one of its atoms is too low, by up to about half where that atom is much the lighter. The layer is held still too, so the stretch of a heavy atom's bond to one of its light atoms can be several times too low. The layer's copies are spectators, and whatever the equation names is added to them. Every structure has that same count, which stay whole on the slab but are arranged anew, and its energy is taken against the layer alone, as its own search arranged it, which needn't be the lowest way. What is added can squeeze the spectators into the rest of a small cell, which can cost more than on a wide face at this coverage. Only a metal atom that is added, bare or in a complex, may bond to spectators, and not if one of its ligands is their like. Any other bond to one counts as another species, and so as another step. Whether such a layer would form, or last at a process's temperature, isn't tested here. Each reactant and product is at its lowest found, in a cell of its own with the whole layer.", "the_layer_alone_in_rev-vdW-DF2": {"copies_by_their_bonds": {"N to 2 Mo": 3}}, "search": "The learned potential PET-MAD began 18 scans and 40 guesses with the bonds half made, tried tops in 64 further arrangements of the spectators, and refined the lowest. DFT tried 3 of its lowest paths, and a lower one may exist. Moves between sites, of the spectators too, are taken to be faster than the step.", "known_errors": ["Against 15 barriers of small molecules on Ru, Rh, Ir and NiAl, derived from measurements (three are those of functionals that match molecular beams, one of them RPBE), the mean absolute error was 0.41 eV (46% of the mean size) in rev-vdW-DF2, 0.50 (55%) in r²SCAN+rVV10, 0.35 (39%) in optB88-vdW and 0.16 (18%) in RPBE. On average rev-vdW-DF2 put the 7 from the gas 0.56 eV (77%) too low, the 5 splittings on the surface 0.29 eV (31%) too low and the 3 recombinations 0.28 eV (22%) too high. In rev-vdW-DF2, 29 differences between them of over 0.2 eV (0.87 on average) were 58% off, and 86% had the right sign. So rev-vdW-DF2 missed our pass mark (0.2 eV and 25%, with differences under 50% off and 85% right in sign). RPBE met it. Trends between faces are barely tested. No measured case had a halogen, a precursor or a large ligand, or was on Mo or a silicide.", "That check is of clean faces. Among spectators only two values were checked, water's binding among O on Ru and CO's barrier to burning among O on Rh (with 0.44 of a layer, against the measured 0.5), and the mean absolute error was 0.18 eV (20% of the mean size) in rev-vdW-DF2, 0.33 (37%) in r²SCAN+rVV10, 0.18 (21%) in optB88-vdW and 0.27 (30%) in RPBE. These are too few for a pass.", "A lower arrangement may exist. A fragment that is no step's reactant has seldom had such a start.", "Of 161 random states and tops on covered faces, a search twice as long from another seed found one lower by over 0.1 eV for 29 (18%), by 1.12 eV at most, and only a higher one for 25. It found one for 1 of the 2 that had none.", "In 14 random cases with no spin in the narrower cells, VASP's r²SCAN+rVV10 gave the saddles' heights over their two ends within 0.008 eV of this program's on average (1.0% of their mean size), and 0.04 eV at worst."], "outcome": "The top is a saddle that was converged on DFT's forces, with a negative curvature along its mode. DFT relaxations from its two sides gave the structures before and after it. Those could stop at 0.05 eV/Å, so either may be a shelf and no true minimum.", "top_above_the_reactants_eV": {"covered": {"rev-vdW-DF2": 0.31, "r²SCAN+rVV10": 0.3, "optB88-vdW": 0.4, "RPBE": 0.21, "range": "0.19 eV, 62% of their mean size (0.10 eV without RPBE)"}, "clean": {"rev-vdW-DF2": 0.42, "r²SCAN+rVV10": 0.41, "optB88-vdW": 0.49, "RPBE": 0.29}}, "top_above_the_free_molecule_eV": {"covered": {"rev-vdW-DF2": -1.26, "r²SCAN+rVV10": -1.52, "optB88-vdW": -1.22, "RPBE": -0.22, "range": "1.30 eV, 123% of their mean size (0.30 eV without RPBE)", "signs": "agree"}, "clean": {"rev-vdW-DF2": -1.27, "r²SCAN+rVV10": -1.53, "optB88-vdW": -1.23, "RPBE": -0.38}}, "top_above_the_products_eV": {"covered": {"rev-vdW-DF2": 0.99, "r²SCAN+rVV10": 1.04, "optB88-vdW": 1.02, "RPBE": 1.07, "range": "0.08 eV, 8% of their mean size (0.05 eV without RPBE)"}, "clean": {"rev-vdW-DF2": 0.84, "r²SCAN+rVV10": 0.94, "optB88-vdW": 0.83, "RPBE": 0.79}}, "reaction_energy_eV": {"covered": {"rev-vdW-DF2": -0.68, "r²SCAN+rVV10": -0.74, "optB88-vdW": -0.62, "RPBE": -0.86, "range": "0.24 eV, 33% of their mean size (0.12 eV without RPBE)", "signs": "agree"}, "clean": {"rev-vdW-DF2": -0.42, "r²SCAN+rVV10": -0.53, "optB88-vdW": -0.34, "RPBE": -0.51}}, "rise_of_the_top_from_the_clean_face_eV": {"rev-vdW-DF2": 0.01, "r²SCAN+rVV10": 0.0, "optB88-vdW": 0.01, "RPBE": 0.16, "range": "0.16 eV, of values near zero (0.01 eV without RPBE)", "signs": "too near zero to tell"}, "rates": {"about": "By transition-state theory, at kT/h over the highest in free energy of the top and the two sides, with no tunnelling, diffusion or count of equivalent paths. Where two fragments meet, a constant is per site, and is to be multiplied by both coverages. The adsorbate's atoms vibrate harmonically on a rigid slab, with imaginary modes and those under 50 cm⁻¹ raised to that, which understates the entropy of what is loosely bound. They leave out the layer's own vibrations and the entropy of its arrangements.", "°C": [200, 300, 400], "forward": {"rev-vdW-DF2_zero_point_change_to_the_top_eV": -0.13, "rev-vdW-DF2_prefactor_over_the_top_at_300_°C_per_s": "1.6e+13", "log10_rate_constant_per_s": {"rev-vdW-DF2": [11.2, 11.6, 11.9], "r²SCAN+rVV10": [11.4, 11.7, 12.0], "optB88-vdW": [10.3, 10.9, 11.3], "RPBE": [12.3, 12.5, 12.7], "range": [2.0, 1.6, 1.4], "range_without_RPBE": [1.1, 0.8, 0.7]}}, "backward": {"rev-vdW-DF2_zero_point_change_to_the_top_eV": -0.01, "rev-vdW-DF2_prefactor_over_the_top_at_300_°C_per_s": "5.1e+12", "log10_rate_constant_per_s": {"rev-vdW-DF2": [2.2, 4.1, 5.4], "r²SCAN+rVV10": [1.7, 3.6, 5.0], "optB88-vdW": [2.0, 3.9, 5.2], "RPBE": [1.4, 3.4, 4.8], "range": [0.8, 0.7, 0.6], "range_without_RPBE": [0.5, 0.5, 0.4]}}, "from_the_gas": {"about": "Of an ideal gas that is trapped at every collision, and then either leaves or takes this step, on 15 sites a nm². It assumes a free way to where the path begins, which may be a ready hole in the layer, so the real chance may be orders of magnitude lower.", "collisions_per_site_and_s_at_10_Pa": [12000.0, 11000.0, 10000.0], "log10_chance_per_collision_if_the_way_in_is_free": {"rev-vdW-DF2": [0.0, 0.0, 0.0], "r²SCAN+rVV10": [0.0, 0.0, 0.0], "optB88-vdW": [0.0, 0.0, 0.0], "RPBE": [-1.2, -1.7, -2.0], "range": [1.2, 1.7, 2.0], "range_without_RPBE": [0.0, 0.0, 0.0]}}}, "in_rev-vdW-DF2": {"apart": {"HCOOH*": "O to 2 Mo; C to 1 Mo; O to 1 Mo", "H*": "H to 3 Mo", "COOH*": "O to 2 Mo; C to 3 Mo"}, "along_the_path": {"before": {"eV_against_the_top_on_the_structures_mesh": -0.04, "parting_C2–H3_Å": 1.22, "bonded": "O to 2 Mo; C to 3 Mo; H to 1 Mo"}, "top": {"eV_against_the_top_on_the_structures_mesh": 0.0, "parting_C2–H3_Å": 1.43, "bonded": "O to 2 Mo; C to 3 Mo; H to 1 Mo"}, "after": {"eV_against_the_top_on_the_structures_mesh": -0.73, "parting_C2–H3_Å": 2.66, "bonded": "O to 2 Mo; C to 3 Mo; H to 2 Mo"}}, "at_the_top": {"bonds_to_the_slab_Å": {"O1–Mo(s)": [2.17, 2.27], "C2–Mo(s)": [2.14, 2.58, 2.61], "H3–Mo(s)": [1.81]}, "own_bonds_Å": {"O1–C2": 1.35, "C2–O4": 1.38, "O4–H5": 0.98}, "bader_charge_e": -1.02, "bader_charges_e": {"O1": -1.11, "C2": 0.75, "H3": -0.14, "O4": -1.07, "H5": 0.55}, "work_function_eV": {"the_layer_alone": 3.48, "with_it": 3.56}, "wavenumbers_cm-1": "548i 107 154 236 245 367 485 493 651 815 1002 1087 1271 1680 3503", "to_the_nearest_spectators_Å": ["H3–H(l) 2.77", "O1–C(l) 2.79", "O1–H(l) 3.89"], "structure_Å": "O1 0.00 0.00 1.71; C2 -1.33 -0.21 1.63; H3 -1.43 -1.64 1.66; O4 -1.97 0.23 2.77; H5 -2.92 0.04 2.63; Mo(s) 1.00 -1.28 0.12; Mo(s) -0.03 1.23 -0.08; Mo(s) -1.89 -1.39 -0.08; Mo(s) -2.74 1.17 -0.09; H(l) -1.21 -4.37 2.08; C(l) 2.63 -0.13 2.62; H(l) 0.61 3.55 3.16"}}, "doubts": ["The barrier to getting through the layer from the gas has no estimate here, and may be what limits this step."], "run_times": ["a search for a fragment's layers with the learned potential PET-MAD (136 atoms): 2,316 s on 16 vCPUs (AMD EPYC).", "anneals by molecular dynamics, and relaxations with a learned potential, and not DFT (91 atoms): 99 s on one shared H100.", "relaxations with a learned potential, and not DFT (91 atoms): 2 s on one shared H100.", "rev-vdW-DF2 relaxation of a slab in our DFT code, 4 runs (91 atoms): 76 to 99 s each on 16 vCPUs (AMD EPYC).", "rev-vdW-DF2 single point on a slab in our DFT code, with a search for lower electronic states, 4 runs (91 to 96 atoms): 29 to 574 s each on 16 vCPUs (AMD EPYC, Intel Xeon).", "a search for a fragment's poses with the learned potential PET-MAD (69 atoms): 295 s on 16 vCPUs (AMD EPYC).", "a search for a step's saddles with the learned potential PET-MAD, 2 runs (69 to 96 atoms): 465 to 1,833 s each on 16 vCPUs (AMD EPYC, Intel Xeon).", "a search for a fragment's poses among spectators with the learned potential PET-MAD (96 atoms): 809 s on 16 vCPUs (Intel Xeon).", "rev-vdW-DF2 search for a saddle and its ends in our DFT code, with the learned potential PET-MAD choosing the steps (96 atoms): 559 s on 16 vCPUs (AMD EPYC).", "r²SCAN+rVV10 single point on a slab in our DFT code, with a search for lower electronic states, 2 runs (91 to 96 atoms): 392 to 415 s each on 16 vCPUs (Intel Xeon).", "optB88-vdW single point on a slab in our DFT code, with a search for lower electronic states, 2 runs (91 to 96 atoms): 83 to 137 s each on 16 vCPUs (Intel Xeon).", "RPBE single point on a slab in our DFT code, with a search for lower electronic states, 2 runs (91 to 96 atoms): 36 to 40 s each on 16 vCPUs (AMD EPYC).", "rev-vdW-DF2 force constants of an adsorbate by finite differences in our DFT code (96 atoms): 466 s on 16 vCPUs (AMD EPYC)."]}